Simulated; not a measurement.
{"formula": "ScAsO3", "space_group": "R3m", "property": "dielectric response", "method": {"name": "r²SCAN perturbation theory, at 0 K", "program": "our DFT code", "known_error": "In our tests against measurements, in r²SCAN, electronic permittivities under 5, in transition metals' compounds, were typically 10% off (4 crystals), and static ones under 20 were 4% off (85, mostly measured at room temperature)."}, "notes": ["The indices and the reflectance, at normal incidence, hold well below the gap and above the vibrations, and the polarisability is by Clausius and Mossotti's relation. A single permittivity is a mean over directions, and the single index and the reflectance follow from the mean electronic permittivity. The principal indices are listed lowest first, and the birefringence is their spread.", "Tensors have x along a and y in the plane of a and b, and a Born tensor is that of the atom at its site's listed position, with a row for each direction of the field.", "The listed frequencies are harmonic, at Γ and transverse, with each degenerate set given once. Stability away from Γ wasn't calculated.", "The static permittivity is for a cell that keeps its shape, so it leaves out any part from a piezoelectric strain.", "The remaining notes are on the crystal's structure and ground state.", "The gap in r²SCAN is typically 20 to 30% too narrow, by our tests."], "values": {"static_permittivity": 9.29, "electronic_permittivity": 3.75, "ionic_permittivity": 5.54, "refractive_index": 1.94, "principal_refractive_indices": [1.85, 1.977, 1.977], "birefringence": 0.126, "reflectance_below_the_gap": 0.102, "electronic_polarisability_Å3_per_formula_unit": 8.29, "static_permittivity_tensor": [[10.4, 0, 0], [0, 10.4, 0], [0, 0, 7.01]], "electronic_permittivity_tensor": [[3.91, 0, 0], [0, 3.91, 0], [0, 0, 3.42]], "born_charges_e": [{"site": "Sc", "mean": 3.94, "tensor": [[4.17, 0, 0], [0, 4.17, 0], [0, 0, 3.47]]}, {"site": "As", "mean": 2.56, "tensor": [[2.84, 0, 0], [0, 2.84, 0], [0, 0, 2.02]]}, {"site": "O", "mean": -2.17, "tensor": [[-2.94, 1.05, -0.02], [1.05, -1.73, 0.01], [0.27, -0.15, -1.83]]}], "infrared_active_frequencies_cm-1": [221, 297, 314, 452, 496, 566, 750], "permittivity_that_each_adds": [0.0, 0.48, 2.61, 0.04, 0.71, 1.69, 0.0], "other_optical_frequencies_cm-1": [181], "highest_polar_longitudinal_frequency_cm-1": 765}, "structure": {"cell": {"a": 5.748, "c": 7.619}, "sites": [["Sc", "3a", 0, 0, 0], ["As", "3a", 0, 0, 0.3626], ["O", "9b", 0.1857, 0.8143, 0.8915]], "relaxed_in": "r²SCAN", "starting_structure": "a calculated one, made by putting other elements into a structure from the Materials Project or the Crystallography Open Database and relaxing it with the learned potential PET-OMat"}, "ground_state": {"method": "r²SCAN", "program": "our DFT code", "energy_above_hull_meV_per_atom": 29, "magnetic_order": "none"}, "notes_on_the_results": {"notes": ["Of the 5.54 that the ions add to the mean permittivity, 2.61 comes from the vibration at 314 cm⁻¹ (kinetic energy 67% O and 33% Sc), 1.69 from that at 566 cm⁻¹ (89% O) and 0.71 from that at 496 cm⁻¹ (71% O and 25% As). The lowest vibration that adds 0.1 or more is at 297 cm⁻¹ (69% Sc and 25% As), and adds 0.48. The polar vibrations' mean frequency, weighted by what each adds and taken over inverse squares, is 371 cm⁻¹.", "The lowest optical vibration's kinetic energy is 100% O, and the highest one's 94% O.", "The remaining notes are on the crystal's structure and ground state.", "An estimate puts this formula's other structure higher. It rests on a stored DFT result in VASP's r²SCAN, shifted by a fit to the scale of our DFT code's r²SCAN. Only the shift depends on a structure that a learned potential relaxed."]}, "run_times": {"this_property": ["Our DFT code, r²SCAN DFPT Γ-point phonons, permittivity and Born charges with their ground state (5 atoms, 112 k-points, further k-points of its own for the field's response): 20 s on 4 vCPUs (AMD EPYC)."]}}